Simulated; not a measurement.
{"formula": "MnNb2S6", "space_group": "C2/m", "property": "electric field gradients and quadrupole couplings", "method": {"name": "r²SCAN+rVV10", "program": "dft", "known_error": "In our tests on 74 crystals, none a known magnet or with a U, 83 quadrupole couplings lay typically 10% from the measured ones, but small ones can be far off, and in four salts with nearly degenerate d orbitals Fe's Mössbauer splittings were mostly 1.6 to 3 times too large."}, "notes": ["The gradients are for atoms at rest. Vzz is the tensor's principal value of largest size. A coupling is the size of eQVzz/h, for the isotope's tabulated quadrupole moment Q (Stone, IAEA, INDC(NDS)-0833, 2021). A site's number counts its element's sites in the structure's order.", "The gradients are those of the magnetic state, whose order, uneven filling of the orbitals or slight distortion can give a site a gradient or an asymmetry that the structure's symmetry forbids. Where it makes a site's atoms differ, the largest is given. An NQR line leaves out the hyperfine field of that order, which would split it.", "The remaining notes are on the crystal's structure and ground state.", "r²SCAN+rVV10 can choose the wrong magnetic order, or give one to a crystal that really has none."], "caution": "The crystal's structure or ground state is in some doubt; see the notes after the results.", "values": {"sites": {"Mn": {"Vzz_1e21_V_per_m2": 5.02, "asymmetry": 0.6, "isotope": "55Mn", "quadrupole_coupling_size_MHz": 40.0, "highest_NQR_line_MHz": 11.3}, "Nb": {"Vzz_1e21_V_per_m2": 2.87, "asymmetry": 0.42, "Vzz_axis": "at 54° to its shortest bond (to S)", "isotope": "93Nb", "quadrupole_coupling_size_MHz": 22.2, "highest_NQR_line_MHz": 3.65}, "S1": {"Vzz_1e21_V_per_m2": -5.23, "asymmetry": 0.6, "isotope": "33S", "quadrupole_coupling_size_MHz": 8.78, "highest_NQR_line_MHz": 4.64}, "S2": {"Vzz_1e21_V_per_m2": 2.49, "asymmetry": 0.73, "isotope": "33S", "quadrupole_coupling_size_MHz": 4.18, "highest_NQR_line_MHz": 2.27}, "S3": {"Vzz_1e21_V_per_m2": 1.68, "asymmetry": 0.7, "isotope": "33S", "quadrupole_coupling_size_MHz": 2.83, "highest_NQR_line_MHz": 1.52}}}, "structure": {"cell": {"a": 12.068, "b": 3.291, "c": 9.931, "beta": 117.37}, "sites": [["Mn", "2a", 0, 0, 0], ["Nb", "4i", 0.3208, 0, 0.7106], ["S", "4i", 0.0063, 0, 0.2331], ["S", "4i", 0.2121, 0, 0.1227], ["S", "4i", 0.3367, 0, 0.458]], "relaxed_in": "r²SCAN+rVV10", "starting_structure": "a calculated one from the Alexandria database"}, "ground_state": {"method": "r²SCAN+rVV10", "program": "dft", "energy_above_hull_meV_per_atom": 77, "magnetic_order": "antiferromagnetic"}, "notes_on_the_results": {"notes": ["By Löwdin's projections, Nb's d orbitals hold 3.94 electrons, and dxy + dx²−y² − (dxz + dyz)/2 − dz² is +0.08, with z along the axis of Vzz. These counts move charge from anions to cations, so they compare only between sites with like neighbours, and to about 0.03 electron. A positive imbalance makes Vzz more positive, but uneven p orbitals, which aren't counted, often outweigh it.", "The remaining notes are on the crystal's structure and ground state.", "Calculated moments can open a gap as narrow as this crystal's in one that is really a metal, as r²SCAN's do in TaSe₂, though a real gap may also be wider."]}, "run_times": {"this_property": ["r²SCAN+rVV10 single point with electric field gradients (18 atoms, 120 k-points, spin-polarised): 34 s on 16 vCPUs (AMD EPYC).", "r²SCAN+rVV10 single point (18 atoms, 120 k-points, spin-polarised): 38 s on 16 vCPUs (AMD EPYC).", "Together these used 19 vCPU-minutes."]}}